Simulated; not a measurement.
{"formula": "Hf3Zn3C", "space_group": "Fd-3m", "property": "orbital make-up of the electronic states", "method": {"name": "r²SCAN, with Löwdin's projections of the states", "program": "our DFT code", "known_error": "In our tests on 61 crystals, our DFT code and VASP agreed within 0.05 eV on a centre and 1 point on a share nine times in ten, but another choice of orbitals often changes a share by 10 to 60% of itself, and typically moves a centre by 0.1 eV, or by 0.3 for an early metal's d and 0.7 for a metal's p."}, "notes": ["Our DFT code projects the states on free atoms' orbitals, made orthogonal by Löwdin's method, and our own script averages over energy, so counts and shares are approximate.", "A shell's centre is the mean energy of the middle 80% of its filled states, over all its element's atoms, and its marks are the means around their 10% and 90% points. Its count includes its share of the bonds, so a formally empty shell has one too.", "In our tests against measurement (in arXiv:1505.05245 and arXiv:2007.11150), r²SCAN put the d states of Zn and Cd 1.6 to 3.2 eV too high.", "Energies are from the Fermi level, and states are counted down to −17 eV. A shell may have gaps between its marks, so its centre is a mean and needn't be a level. Weight in a distant band can pull a mark far out, and the centre too.", "Densities of states are of both spins, and are converged to about 5%, except beside narrow peaks and in dips. Those at the Fermi level are averaged over about 0.1 eV, so beside a steep edge they take in its tail.", "The rest of the states lies in shells that aren't named, such as most elements' outer s, or in no orbital, as between the atoms. Most metals' empty p shells aren't projected on, so their neighbours' counts and shares take in part of that weight.", "These states are calculated without spin–orbit coupling, which would split Hf 5d."], "values": {"filled_shells": {"Hf 5d": {"electrons_per_atom": 3.2, "centre_eV": -2.51, "lower_mark_eV": null, "upper_mark_eV": -0.4}, "Zn 3d": {"electrons_per_atom": 9.9, "centre_eV": -7.48, "lower_mark_eV": -8.0, "upper_mark_eV": -7.0}, "C 2p": {"electrons_per_atom": 3.4, "centre_eV": -3.65, "lower_mark_eV": -5.4, "upper_mark_eV": -2.1}}, "states_at_the_fermi_level_per_eV_per_atom": 0.58, "mean_states_per_eV_per_atom_in_ranges_from_the_fermi_level": {"−1.5 to 0 eV": 0.52, "−0.3 to 0 eV": 0.47, "0 to 0.3 eV": 0.47, "0 to 1.5 eV": 0.47}, "shares_at_the_fermi_level_percent": {"Hf 5d": 77, "C 2p": 1, "Zn 3d": 1, "the rest": 20}, "states_at_the_fermi_level_per_eV_per_atom_of_its_element": {"Hf 5d": 1.04, "Zn 3d": 0.017, "C 2p": 0.056}}, "structure": {"origin_choice": 2, "cell": {"a": 12.036}, "sites": [["Hf", "48f", 0.4354, 0.125, 0.125], ["Zn", "16c", 0, 0, 0], ["Zn", "32e", 0.206, 0.206, 0.206], ["C", "16d", 0.5, 0.5, 0.5]], "relaxed_in": "r²SCAN", "starting_structure": "a calculated one from the Materials Project"}, "ground_state": {"method": "r²SCAN", "program": "our DFT code", "energy_above_hull_meV_per_atom": 0, "magnetic_order": "none"}, "notes_on_the_results": {"notes": ["Part of Hf 5d lies far down, among the s bands, which pull its lower mark down to −7.0 eV, so that isn't given as a value.", "Within 1.5 eV of the Fermi level the density of states, per eV and atom and averaged over about 0.1 eV, is highest (0.82) at +0.55 eV. It stays above half of that from +0.38 to +1.03 eV. Within 1.5 eV of the Fermi level it is lowest (0.32) at +1.15 eV."]}, "run_times": {"this_property": ["Our DFT code, r²SCAN single point with density of states (28 atoms, 5×5×5 k-mesh, 10×10×10 k-mesh for the density of states): 51 s on 16 vCPUs (AMD EPYC)."]}}